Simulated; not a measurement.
{"material": "amorphous Ge₃₆As₂₀Se₄₄", "family": "selector and phase-change alloys", "design": {"base": "Se", "second": "As", "second_percent": 20, "third": "Ge", "third_percent": 36, "fourth": null, "fourth_percent": 0}, "nominal_atomic_percent": {"As": 20.0, "Ge": 36.0, "Se": 44.0}, "method": "One cell of this glass, which learned potentials quenched from the melt and DFT then relaxed. One cell's values scatter about the glass's. The melts were cooled under a load, which was chosen to bring six trial glasses near their measured densities. So fast a quench leaves more disorder than a real glass has, and the composition may really crystallise or unmix. VASP then calculated the cells in r²SCAN+rVV10 at one k-point, without spin. A cell counts as relaxed if no force is over 0.15 eV/Å. A learned potential proposes how the ions follow a strain or a field, and directions in which it slides are pinned. That can leave one cell's modulus a fifth too high. The moduli are Voigt's averages, an upper bound. Neighbours are counted within 0.4 Å of the sum of their covalent radii but not across four-membered rings, and their means are over the atoms. The mean bond length averages each kind of bond's median. The formation energy is from the elements' crystals and molecules, whose runs had their own cutoff and k-meshes, with no correction. The electrons' responses are plain r²SCAN's. The spectrum is of independent electrons on a finer mesh, with the empty bands raised by HSE06's shift. Tauc's line is fitted where α is 100,000 to 400,000 per cm. The index is at 1550 nm, from that spectrum alone. The index leaves out the defects' absorption, below the Tauc gap or under 0.25 eV in r²SCAN. A nearly gapless cell's index can be a fifth from the others'.", "check_against_measurements": {"summary": "Against measurements on chalcogenide films and glasses, this method's mean error, and its root-mean-square error in a change, were: density 3% low and 4% (32 cases, and 1 with no value); Young's modulus 14% low and 20% (32 cases); index 7% high and 11% (18 cases); dielectric constant κ 4% high and 24% (8 cases, and 2 with no value); Tauc gap 22% low and 29% (27 cases). Over amorphous materials of all sorts, they were 1% high and 2% for 50 bond lengths, and 1% high and 13% for 53 coordination numbers. Between like materials the Tauc gap did no better than predicting no change. There were too few cases to judge dielectric constant κ. No formation energy or thermal conductivity was compared.", "properties": {"density": {"bar": "met", "least_change_taken_as_resolved": "10%"}, "Young's modulus": {"bar": "missed, with an error in a change of 20%, against a bar of 13% and 44% for predicting no change", "least_change_taken_as_resolved": "22%"}, "refractive index": {"bar": "missed, with an error in a change of 11%, against a bar of 3.5% and 22% for predicting no change", "least_change_taken_as_resolved": "13%"}, "mean bond length": {"bar": "missed, with an error in a change of 2.7% among films, against a bar of 2% and 22% for predicting no change", "least_change_taken_as_resolved": "4%"}, "mean coordination number": {"bar": "missed, with an error in a change of 13% (15% among films), against a bar of 10% and 69% for predicting no change", "least_change_taken_as_resolved": "17%"}}, "failed": {"Tauc gap, between like materials": "an error in a change of 29%, against a bar of 9% and 24% for predicting no change"}}, "atoms_in_the_cell": {"As": 20, "Ge": 36, "Se": 44}, "density_g_per_cm3": 4.768, "youngs_modulus_gpa": 32.061, "mean_coordination": 2.9, "mean_bond_length_angstrom": 2.437, "formation_energy_ev_per_atom": -0.106, "static_dielectric_constant": 12.651, "refractive_index": 3.174, "tauc_gap_ev": 1.114, "bulk_modulus_gpa": 23.542, "shear_modulus_gpa": 12.592, "electronic_dielectric_constant": 9.292, "hse06_gap_between_levels_at_gamma_ev": 1.452, "failures": [], "structure_from_the_learned_potential": {"cubic_cell_side_angstrom": 13.826, "positions_angstrom": {"As": [[9.521, 2.987, 13.156], [1.178, 9.587, 3.979], [1.628, 4.762, 12.728], [1.587, 9.003, 1.577], [2.873, 2.181, 5.138], [13.79, 6.544, 13.115], [6.72, 10.01, 5.558], [12.57, 4.176, 1.121], [12.031, 8.511, 4.994], [5.015, 7.467, 0.331], [10.486, 5.101, 12.375], [5.659, 7.035, 6.423], [0.395, 6.876, 1.762], [4.568, 11.102, 6.15], [9.236, 11.723, 10.875], [4.76, 7.509, 2.748], [4.58, 10.916, 2.063], [9.692, 7.938, 5.478], [11.56, 2.02, 0.403], [0.938, 3.081, 0.607]], "Ge": [[7.152, 12.186, 0.532], [6.203, 9.459, 3.236], [0.034, 13.184, 12.414], [12.021, 7.772, 2.575], [0.056, 11.056, 9.733], [3.641, 1.103, 8.546], [1.562, 0.885, 7.036], [11.707, 0.266, 3.922], [3.733, 5.359, 0.043], [11.885, 8.009, 9.208], [11.681, 12.782, 7.128], [13.583, 10.353, 0.539], [9.791, 7.566, 7.891], [5.341, 2.207, 0.933], [10.104, 5.676, 4.688], [12.278, 3.407, 3.443], [9.098, 5.218, 8.208], [13.528, 9.81, 11.898], [3.251, 7.498, 6.685], [2.096, 4.358, 7.7], [9.774, 1.577, 11.17], [4.306, 13.38, 2.46], [9.145, 11.338, 3.241], [5.691, 5.268, 3.206], [7.339, 13.26, 10.691], [11.087, 10.742, 4.835], [10.777, 4.643, 9.928], [2.556, 12.948, 11.573], [3.251, 10.882, 4.095], [8.875, 1.625, 5.337], [6.274, 4.748, 5.601], [8.67, 4.124, 5.984], [6.791, 5.787, 13.687], [5.589, 10.426, 11.192], [6.37, 7.326, 8.841], [4.942, 2.754, 6.302]], "Se": [[10.229, 6.204, 2.328], [13.522, 1.942, 12.623], [0.557, 2.766, 8.344], [12.795, 5.804, 9.381], [3.785, 4.091, 2.168], [7.463, 4.542, 1.798], [13.54, 9.347, 8.106], [7.782, 10.453, 12.448], [4.968, 8.165, 10.622], [4.217, 3.559, 8.521], [6.041, 1.005, 3.06], [12.411, 12.951, 9.36], [10.06, 2.402, 3.21], [11.411, 9.641, 1.221], [7.428, 12.168, 4.689], [1.803, 7.399, 4.776], [1.363, 8.094, 11.902], [8.682, 6.706, 12.593], [3.42, 9.642, 7.624], [10.436, 13.31, 12.208], [11.194, 1.193, 6.33], [0.103, 12.643, 0.965], [6.848, 0.284, 12.846], [13.756, 1.605, 3.702], [7.131, 5.193, 9.528], [3.367, 0.64, 0.601], [11.549, 2.4, 9.826], [9.423, 12.794, 1.42], [8.04, 1.366, 9.541], [5.346, 4.398, 12.369], [3.891, 1.01, 10.927], [8.11, 8.936, 8.833], [2.202, 4.454, 5.348], [5.864, 11.911, 9.376], [10.031, 11.127, 6.976], [12.341, 4.962, 5.224], [8.322, 9.315, 2.221], [2.093, 6.553, 8.545], [13.098, 12.091, 5.314], [2.456, 13.109, 3.977], [5.756, 0.718, 7.252], [2.195, 11.967, 9.38], [3.923, 11.182, 12.675], [11.393, 8.865, 11.4]]}}, "structure_relaxed_by_dft": {"cubic_cell_side_angstrom": 13.826, "positions_angstrom": {"As": [[9.472, 2.98, 13.155], [1.158, 9.615, 3.975], [1.603, 4.767, 12.753], [1.572, 8.988, 1.567], [2.881, 2.172, 5.115], [13.752, 6.558, 13.147], [6.741, 10.011, 5.62], [12.551, 4.178, 1.127], [12.043, 8.45, 4.976], [4.982, 7.512, 0.398], [10.43, 5.115, 12.401], [5.672, 7.047, 6.391], [0.37, 6.87, 1.792], [4.586, 11.13, 6.134], [9.175, 11.739, 10.831], [4.792, 7.477, 2.82], [4.655, 10.932, 2.06], [9.687, 7.928, 5.466], [11.541, 2.013, 0.403], [0.945, 3.072, 0.654]], "Ge": [[7.159, 12.158, 0.587], [6.223, 9.448, 3.285], [0.087, 13.178, 12.497], [11.996, 7.771, 2.554], [0.063, 11.037, 9.724], [3.598, 1.075, 8.514], [1.508, 0.942, 6.966], [11.691, 0.26, 3.991], [3.718, 5.391, 0.051], [11.908, 8.018, 9.184], [11.714, 12.786, 7.143], [13.576, 10.346, 0.526], [9.822, 7.556, 7.879], [5.294, 2.2, 0.841], [10.077, 5.659, 4.671], [12.256, 3.395, 3.454], [9.121, 5.197, 8.192], [13.539, 9.812, 11.875], [3.258, 7.545, 6.662], [2.122, 4.389, 7.672], [9.758, 1.57, 11.161], [4.314, 13.39, 2.492], [9.169, 11.326, 3.248], [5.712, 5.231, 3.183], [7.279, 13.301, 10.705], [11.146, 10.723, 4.802], [10.781, 4.634, 9.943], [2.575, 12.985, 11.63], [3.274, 10.865, 4.078], [8.906, 1.574, 5.344], [6.243, 4.725, 5.58], [8.656, 4.095, 5.955], [6.757, 5.838, 13.649], [5.574, 10.423, 11.169], [6.376, 7.308, 8.848], [4.949, 2.706, 6.28]], "Se": [[10.21, 6.172, 2.309], [13.571, 1.903, 12.644], [0.527, 2.802, 8.24], [12.814, 5.811, 9.414], [3.757, 4.111, 2.16], [7.448, 4.521, 1.719], [13.59, 9.336, 8.085], [7.784, 10.475, 12.451], [4.973, 8.154, 10.64], [4.216, 3.507, 8.497], [6.083, 1.053, 2.968], [12.432, 12.957, 9.378], [10.047, 2.409, 3.186], [11.388, 9.652, 1.191], [7.441, 12.17, 4.684], [1.74, 7.42, 4.798], [1.392, 8.088, 11.963], [8.668, 6.776, 12.603], [3.416, 9.681, 7.622], [10.4, 13.295, 12.196], [11.221, 1.224, 6.411], [0.18, 12.607, 1.039], [6.803, 0.259, 12.889], [13.751, 1.586, 3.67], [7.14, 5.162, 9.512], [3.325, 0.612, 0.622], [11.582, 2.402, 9.887], [9.433, 12.81, 1.459], [8.032, 1.375, 9.516], [5.309, 4.5, 12.283], [3.84, 1.069, 10.903], [8.133, 8.897, 8.882], [2.325, 4.472, 5.322], [5.818, 11.939, 9.366], [10.066, 11.139, 6.952], [12.306, 4.912, 5.267], [8.32, 9.303, 2.225], [2.186, 6.569, 8.566], [13.147, 12.102, 5.329], [2.493, 13.106, 4.026], [5.764, 0.667, 7.211], [2.193, 11.992, 9.423], [3.897, 11.141, 12.672], [11.375, 8.891, 11.36]]}}, "run_times": ["melt and quench on a learned NEP in LAMMPS, and an anneal on PET-MAD-S 1.6, 6 runs (100 atoms): 1,177 to 1,330 s each on 4 vCPUs (AMD EPYC).", "r²SCAN+rVV10 relaxation in VASP, 6 runs (100 atoms): 606 to 2,487 s each on 16 vCPUs (AMD EPYC, Intel Xeon).", "r²SCAN response to a field in VASP, 4 runs (100 atoms): 1,177 to 3,883 s each on 16 vCPUs (AMD EPYC, Intel Xeon).", "r²SCAN+rVV10 force constants in VASP, 4 runs (100 atoms): 424 to 867 s each on 16 vCPUs (AMD EPYC, Intel Xeon).", "r²SCAN+rVV10 elastic constants in VASP, 6 runs (100 atoms): 800 to 2,831 s each on 16 vCPUs (AMD EPYC, Intel Xeon).", "HSE06 levels in VASP, 4 runs (100 atoms): 157 to 226 s each on 16 vCPUs (AMD EPYC, Intel Xeon).", "r²SCAN optical spectrum in VASP, 4 runs (100 atoms): 407 to 798 s each on 16 vCPUs (AMD EPYC, Intel Xeon)."]}